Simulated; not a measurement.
{"formula": "Zr6Fe7Al16", "space_group": "Fm-3m", "property": "electric field gradients and quadrupole couplings", "method": {"name": "r²SCAN", "program": "dft", "known_error": "In our tests on 74 crystals, none a known magnet or with a U, 83 quadrupole couplings lay typically 10% from the measured ones, but small ones can be far off, and in four salts with nearly degenerate d orbitals Fe's Mössbauer splittings were mostly 1.6 to 3 times too large."}, "notes": ["The gradients are for atoms at rest. Vzz is the tensor's principal value of largest size. A coupling is the size of eQVzz/h, for the isotope's tabulated quadrupole moment Q (Stone, IAEA, INDC(NDS)-0833, 2021). A site's number counts its element's sites in the structure's order.", "The remaining notes are on the crystal's structure and ground state.", "r²SCAN puts the magnetic metals Cr, Fe and Co too low in energy beside many of their compounds, so one that has been made can seem unstable, most of all where that element is among its competing phases.", "r²SCAN can give a metal moments that are too large, or that the real one lacks, and can choose the wrong order."], "caution": "Some of these results are doubtful; see the notes after them.", "values": {"sites": {"Zr": {"Vzz_1e21_V_per_m2": 6.73, "asymmetry": 0.0, "isotope": "91Zr", "quadrupole_coupling_size_MHz": 28.7, "highest_NQR_line_MHz": 8.6}, "Fe1": {"Vzz_1e21_V_per_m2": 3.01, "asymmetry": 0.0}, "Fe2": {"Vzz_1e21_V_per_m2": 3.63, "asymmetry": 0.75}, "Al1": {"Vzz_1e21_V_per_m2": 0.37, "asymmetry": 0.84, "Vzz_axis": "at 17° to its shortest bond (to Fe)", "isotope": "27Al", "quadrupole_coupling_size_MHz": 1.31, "highest_NQR_line_MHz": 0.355}, "Al2": {"Vzz_1e21_V_per_m2": 2.01, "asymmetry": 0.23, "Vzz_axis": "along ⟨111⟩", "isotope": "27Al", "quadrupole_coupling_size_MHz": 7.11, "highest_NQR_line_MHz": 2.11}}}, "structure": {"cell": {"a": 12.153}, "sites": [["Zr", "24e", 0.2982, 0, 0], ["Fe", "4a", 0, 0, 0], ["Fe", "24d", 0, 0.25, 0.25], ["Al", "32f", 0.1184, 0.1184, 0.1184], ["Al", "32f", 0.3354, 0.3354, 0.3354]], "relaxed_in": "r²SCAN", "starting_structure": "a guess, made by putting other elements into a known structure and scaling its cell"}, "ground_state": {"method": "r²SCAN", "program": "dft", "energy_above_hull_meV_per_atom": 46, "magnetic_order": "ferrimagnetic", "kind_of_order_is_decided_in_this_method": false}, "notes_on_the_results": {"notes": ["By Löwdin's projections, Al1's p orbital along the axis of Vzz holds 0.74 electrons, and the two across it 0.81 each on average; Al2's p orbital along the axis of Vzz holds 0.77 electrons, and the two across it 0.83 each on average. These counts move charge from anions to cations, so they compare only between sites with like neighbours, and to about 0.03 electron. In our tests an imbalance of under 0.2 electron followed the gradient poorly.", "At Zr, Fe1 and Fe2, a coarser mesh of k-points may change the gradient by up to a quarter, or by 0.04 × 10²¹ V/m² where it is small.", "The gradients are those of the magnetic state, whose order, uneven filling of the orbitals or slight distortion can give a site a gradient or an asymmetry that the structure's symmetry forbids. Where it makes a site's atoms differ, the largest is given. Vzz runs from +6.06 to +6.73 at Zr and from −3.20 to +3.63 at Fe2. An NQR line leaves out the hyperfine field of that order, which would split it.", "Where the asymmetry is near 1, Vzz's sign and axis say little.", "The remaining notes are on the crystal's structure and ground state.", "The magnetic order is undecided, since the lowest states are too close to rank with confidence.", "A non-collinear magnetic order, of which none was calculated, is likely to be lower.", "In its magnetic order, a distortion strains the crystal by up to 0.5% and shifts atoms by up to 0.03 Å, which is averaged out in the structure that is given."]}, "run_times": {"this_property": ["r²SCAN single point with electric field gradients, 2 runs (29 atoms, spin-polarised): 22 s (5×5×5 k-mesh) and 66 s (6×6×6 k-mesh) on 16 vCPUs.", "r²SCAN single point (29 atoms, 6×6×6 k-mesh, spin-polarised): 84 s on 16 vCPUs (Intel Xeon).", "Together these used 46 vCPU-minutes."]}}